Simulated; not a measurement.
{"material": "amorphous Si₃₁Se₆₄Te₅", "nominal_atomic_percent": {"Se": 64.0, "Si": 31.0, "Te": 5.0}, "how_its_cells_were_made": "A learned potential (a NEP) cooled 6 melts of about 100 atoms (starting temperature 1200 K) at 0.7 K/ps, under 0.3 GPa, and another, PET-MAD, annealed them. VASP, in r²SCAN+rVV10 without spin, then relaxed each glass's atoms and volume at 0 K. The melts were cooled under a load, which was chosen to bring six trial glasses near their measured densities. So fast a quench leaves more disorder than a real glass has, and the composition may really crystallise or unmix.", "cell": "Number 5 of 6. One cell's values scatter about the glass's.", "atoms_in_the_cell": {"Se": 64, "Si": 31, "Te": 5}, "structure": {"method": "A learned potential's quench, last relaxed in r²SCAN+rVV10 by our DFT code.", "cubic_cell_side_angstrom": 14.983, "positions_angstrom": {"Se": [[11.3, 9.22, 14.03], [0.59, 10.18, 3.24], [8.3, 8.36, 1.29], [7.2, 11.8, 7.99], [8.59, 14.79, 2.53], [14.34, 0.55, 0.45], [10.75, 6.08, 3.22], [1.24, 14.86, 9.41], [4.54, 3.14, 7.03], [9.33, 11.87, 0.93], [8.05, 11.73, 4.55], [3.87, 0.45, 13.68], [10.29, 9.84, 6.79], [5.48, 8.74, 13.72], [2.4, 0.59, 5.71], [4.7, 3.42, 4.47], [14.76, 13.38, 12.37], [3.77, 9.74, 1.34], [13.11, 6.77, 8.18], [3.17, 0.64, 2.28], [3.26, 11.56, 12.64], [1.04, 3.39, 3.61], [3.23, 5.47, 11.99], [13.09, 4.32, 5.24], [2.65, 1.72, 9.99], [7.94, 1.68, 7.69], [13.91, 7.2, 1.11], [9.77, 6.77, 8.52], [7.6, 5.06, 5.84], [9.94, 2.81, 4.22], [11.61, 9.72, 2.67], [6.54, 8.22, 7.04], [1.27, 4.57, 0.03], [12.7, 0.76, 5.93], [9.59, 1.73, 11.1], [6.8, 4.92, 9.29], [2.05, 8.5, 10.03], [8.33, 11.1, 12.53], [7.71, 4.81, 1.94], [13.82, 7.66, 4.58], [8.39, 7.6, 12.0], [5.64, 9.52, 10.26], [7.2, 0.59, 5.72], [1.92, 12.82, 0.69], [14.78, 3.7, 8.58], [7.74, 0.32, 14.21], [13.29, 12.19, 0.54], [11.02, 3.5, 7.92], [12.7, 0.47, 10.02], [6.48, 2.96, 12.34], [5.84, 12.48, 14.78], [4.26, 3.95, 1.77], [0.32, 2.23, 12.08], [11.1, 9.69, 10.42], [1.74, 8.09, 13.83], [1.96, 6.57, 8.66], [3.45, 12.3, 4.06], [10.23, 13.52, 7.44], [2.32, 6.9, 2.95], [14.53, 6.22, 11.52], [11.19, 14.34, 13.43], [14.98, 13.82, 3.71], [5.92, 14.07, 11.27], [11.58, 12.9, 3.9]], "Si": [[5.96, 0.81, 12.86], [2.83, 6.07, 14.18], [9.58, 9.03, 8.81], [9.17, 0.7, 4.54], [9.25, 6.27, 1.46], [9.47, 12.72, 3.06], [2.38, 11.27, 2.29], [14.87, 5.85, 9.3], [14.72, 0.31, 11.09], [9.04, 11.74, 6.63], [12.39, 7.57, 2.8], [8.53, 2.15, 13.07], [2.09, 4.75, 2.13], [12.98, 4.61, 7.49], [0.28, 7.92, 2.81], [10.09, 9.7, 0.99], [2.25, 14.23, 3.85], [13.35, 13.96, 14.08], [2.88, 2.07, 4.04], [7.29, 9.64, 8.69], [4.52, 10.69, 14.38], [7.68, 6.37, 7.71], [11.56, 2.75, 5.82], [6.77, 3.66, 7.41], [10.92, 14.42, 5.48], [4.61, 13.35, 13.04], [11.62, 1.05, 11.93], [1.64, 7.1, 11.78], [6.95, 9.35, 12.09], [9.81, 9.37, 12.28], [14.87, 13.57, 1.46]], "Te": [[12.88, 2.88, 13.12], [10.6, 5.76, 14.29], [4.81, 1.18, 8.9], [5.09, 6.03, 0.47], [10.2, 3.09, 14.77]]}}, "density": {"method": "The volume that VASP's r²SCAN+rVV10 gave after the learned potential's quench.", "known_error": "It was about 4% under the measured density in 32 chalcogenide glasses and films.", "g_per_cm3": 3.24}, "thermal_conductivity": {"method": "Calculated by the harmonic theory of Allen and Feldman, in r²SCAN+rVV10 without spin, by our plane-wave PAW DFT code. That relaxed the cell's atoms again at its volume, to 0.003 eV/Å, and found its force constants by perturbation theory, at 300 eV and Γ. They were interpolated to 4×4×4 wavevectors, with the long-ranged forces of the Born charges. A mode's diffusivity sums its couplings to the others by the heat flux, and we gave that sum's delta function a Gaussian's standard deviation of 0.47 meV, which is four spacings of the lower half of the modes. The modes have Bose–Einstein statistics, and the structure is frozen at every temperature. Anharmonicity, the long free paths of sound waves, any electrons' heat and a film's interfaces are left out.", "known_error": "It usually reads low, and it failed its check on changes. For about 35 chalcogenide glasses and films at room temperature, it gave a median of about 0.75 of the measured value, and 0.6 to 1.15 for eight in ten. Most bulk selenides read about 0.7, as did Ge₂Sb₂Te₅, the best-measured film, while one laboratory's films and two Te-rich glasses mostly read high. It followed the changes among bulk Ge–Ga–Se glasses, but among like tellurides it did worse than assuming none. Other temperatures are unchecked, and many such glasses soften or crystallise below 600 K.", "at_300_k_w_per_m_k": 0.139, "along_x_y_and_z_at_300_k_w_per_m_k": [0.132, 0.157, 0.128], "by_temperature_w_per_m_k": {"100 K": 0.113, "150 K": 0.125, "200 K": 0.132, "250 K": 0.136, "300 K": 0.139, "400 K": 0.143, "500 K": 0.144, "600 K": 0.145}}, "dielectric_response": {"method": "Perturbation theory in r²SCAN+rVV10 by our DFT code, on one shifted k-point, with the ions' part from the harmonic modes at Γ. One soft mode can dominate that part in a cell.", "known_error": "These weren't checked against measurements, and defect levels in a quenched cell's gap can inflate them. In 99 chalcogenide cells the electronic constant was a median 6% above that of a method in VASP, and the static one 9%.", "electronic_dielectric_constant": 5.14, "static_dielectric_constant": 8.51, "mean_born_charges_e": {"Se": -1.1, "Si": 2.15, "Te": 0.71}}, "run_times": ["r²SCAN+rVV10 relaxation, perturbation theory with a field and Allen–Feldman sums in our DFT code (100 atoms): 1,074 s on 16 vCPUs (AMD EPYC)."]}